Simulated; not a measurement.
{"formula": "CeMnSi", "space_group": "P4/nmm", "property": "orbital make-up of the electronic states", "method": {"name": "r²SCAN, with Löwdin's projections of the states", "program": "our DFT code", "known_error": "In our tests on 61 crystals, our DFT code and VASP agreed within 0.05 eV on a centre and 1 point on a share nine times in ten, but another choice of orbitals often changes a share by 10 to 60% of itself, and typically moves a centre by 0.1 eV, or by 0.3 for an early metal's d and 0.7 for a metal's p."}, "notes": ["Our DFT code projects the states on free atoms' orbitals, made orthogonal by Löwdin's method, and our own script averages over energy, so counts and shares are approximate.", "A shell's centre is the mean energy of the middle 80% of its filled states, over all its element's atoms, and its marks are the means around their 10% and 90% points. Its count includes its share of the bonds, so a formally empty shell has one too.", "Energies are from the Fermi level, and states are counted down to −12 eV, or −17 for Ce 5d and Si 3p. A shell may have gaps between its marks, so its centre is a mean and needn't be a level. Weight in a distant band can pull a mark far out, and the centre too.", "Densities of states are of both spins, and are converged to about 5%, except beside narrow peaks and in dips. Those at the Fermi level are averaged over about 0.1 eV, so beside a steep edge they take in its tail.", "The rest of the states lies in shells that aren't named, such as most elements' outer s, or in no orbital, as between the atoms. Most metals' empty p shells aren't projected on, so their neighbours' counts and shares take in part of that weight.", "The d shell of Ce is wide enough to take in part of the neighbours' states, so its weight in the filled states and at the Fermi level can be too high.", "These states are calculated without spin–orbit coupling, which would split Ce 4f.", "The remaining notes are on the crystal's structure and ground state.", "r²SCAN leaves the 4f electron of trivalent Ce at the Fermi level, which can make an insulator a metal. A partly filled 4f shell has several states in r²SCAN, and a calculation can end in one that is up to 0.1 eV per atom above the lowest.", "r²SCAN can give a metal moments that are too large, or that the real one lacks, and can choose the wrong order.", "r²SCAN's large moments on Mn made several metals' volumes over 5% too large in our tests."], "caution": "The crystal's structure or ground state is in some doubt; see the notes after the results.", "values": {"filled_shells": {"Ce 5d": {"electrons_per_atom": 2.3, "centre_eV": -2.12, "lower_mark_eV": -6.2, "upper_mark_eV": -0.5}, "Ce 4f": {"electrons_per_atom": 1.1, "centre_eV": -0.34, "lower_mark_eV": -1.5, "upper_mark_eV": -0.1}, "Mn 3d": {"electrons_per_atom": 5.6, "centre_eV": -3.23, "lower_mark_eV": -4.3, "upper_mark_eV": -1.2}, "Si 3p": {"electrons_per_atom": 3.2, "centre_eV": -2.6, "lower_mark_eV": -4.5, "upper_mark_eV": -1.1}}, "states_at_the_fermi_level_per_eV_per_atom": 0.36, "mean_states_per_eV_per_atom_in_ranges_from_the_fermi_level": {"−1.5 to 0 eV": 0.76, "−0.3 to 0 eV": 1.14, "0 to 0.3 eV": 0.49, "0 to 1.5 eV": 2.15}, "shares_at_the_fermi_level_percent": {"Ce 4f": 44, "Ce 5d": 23, "Mn 3d": 19, "Si 3p": 6, "the rest": 9}, "states_at_the_fermi_level_per_eV_per_atom_of_its_element": {"Ce 5d": 0.24, "Ce 4f": 0.47, "Mn 3d": 0.2, "Si 3p": 0.064}}, "structure": {"origin_choice": 2, "cell": {"a": 4.144, "c": 7.336}, "sites": [["Ce", "2c", 0.25, 0.25, 0.3386], ["Mn", "2a", 0.75, 0.25, 0], ["Si", "2c", 0.25, 0.25, 0.7962]], "relaxed_in": "r²SCAN", "starting_structure": "a calculated one from the Materials Project"}, "ground_state": {"method": "r²SCAN", "program": "our DFT code", "energy_above_hull_meV_per_atom": 0, "magnetic_order": "antiferromagnetic"}, "notes_on_the_results": {"notes": ["Within 1.5 eV of the Fermi level the density of states, per eV and atom and averaged over about 0.1 eV, is highest (4.58) at the upper end of that range. Within 1.5 eV of the Fermi level it is lowest (0.32) at +0.05 eV.", "The remaining notes are on the crystal's structure and ground state.", "Learned potentials relaxed some other structures of this formula and put them higher, and DFT didn't calculate them, so one may still be lower.", "In its magnetic order, a distortion strains the crystal by up to 0.8% and shifts atoms by up to 0.03 Å, which is averaged out in the structure that is given."]}, "run_times": {"this_property": ["Our DFT code, r²SCAN single point with density of states (12 atoms, 243 k-points, 1,280-point k-mesh for the density of states, spin-polarised): 53 s on 16 vCPUs (AMD EPYC)."]}}